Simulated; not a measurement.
{"formula": "RbLiHfS3", "space_group": "Cmcm", "property": "point defect", "of": {"defect": "Mg on Li's site"}, "method": {"name": "DD-RSH-CAM supercell at one k-point, with the atoms held where r²SCAN left them after a search in PBEsol, and corrected for its size", "program": "VASP 6.6.1, with our DFT code for the band gap and the permittivities, and pydefect 0.10.1 for the correction", "known_error": "Seventeen donors' levels were 0.19 eV from measured ones on average, but the six deeper than 0.1 eV were 0.4 off and the worst 1.7."}, "notes": ["Charges from +1 to −1 were calculated, in a supercell of 60 atoms whose images lie 10.0 Å apart. There, at one mean-value k-point, away from Γ, VASP relaxed ten defect structures with PBEsol, and then, with r²SCAN, the best at each charge that the defect held. A relaxation stops, often at its first step in the second functional, once it is predicted to gain under 4 meV more in the first or 8 meV in the second, and that gain is counted. One that runs out of steps may have up to 50 meV left. The size correction (after Kumagai and Oba) uses a static permittivity of 7 to 42 by axis.", "Only the nearest neighbours are listed, so longer bonds may be left out.", "A shallow level's depth isn't the hybrid's own, since the model takes its mass and permittivity from the study in r²SCAN.", "The remaining notes are on the crystal's structure and ground state.", "The gap in r²SCAN is typically 20 to 30% too narrow, by our tests."], "caution": "Some of these results are doubtful; see the notes after them.", "structure": {"cell": {"a": 3.789, "b": 14.504, "c": 9.967}, "sites": [["Rb", "4c", 0, 0.2624, 0.25], ["Li", "4c", 0, 0.5432, 0.25], ["Hf", "4a", 0, 0, 0], ["S", "4c", 0, 0.9517, 0.25], ["S", "8f", 0, 0.3837, 0.5433]], "relaxed_in": "r²SCAN", "starting_structure": "a calculated one, made by putting other elements into a structure from the Materials Project or the Crystallography Open Database and relaxing it with the learned potential PET-OMat"}, "values": {"host_band_gap_eV": 3.13, "stable_charges": [1, 0], "further_charges_may_be_stable": true, "transition_levels": [{"charges": "+1/0", "above_valence_band_eV": 3.11, "below_conduction_band_eV": 0.02, "kind": "shallow donor"}]}, "ground_state": {"method": "r²SCAN", "program": "our DFT code", "energy_above_hull_meV_per_atom": 6, "magnetic_order": "none"}, "notes_on_the_results": {"notes": ["VASP then ran DD-RSH-CAM on two of the defect's structures and on the perfect cell, with the atoms held. Those are the states that were stable in r²SCAN or might become so, and the hybrid hasn't tested any other charge. The valence-band top is the perfect cell's highest level, moved by r²SCAN's step from its k-point to the true top, and the gap of 3.1 eV is DD-RSH-CAM's by our DFT code. These values leave out spin–orbit coupling, which narrows the ground state's gap by 0.02 eV. DD-RSH-CAM's share of exact exchange falls from 100% at short range to 19% at long range, which is the inverse of the crystal's electronic permittivity, and is half way between at 0.4 Å. Where a band edge is made of d levels whose shell isn't full, DD-RSH-CAM's gap can be far too wide: by 1 to 3 eV in the monoxides from MnO to NiO (Liu et al., 2020, J. Phys.: Condens. Matter 32, 015502). In our tests it is 0.7 eV too wide in TiO₂, whose shell is empty, and in LiCoO₂, whose cobalt has no moment, it is 6.5 eV where HSE06 gives 4.2.", "As the Fermi level rises through the gap, the defect's charge goes from +1 to 0. (+1/0) is shallow: no deeper state of its electron was found, and a hydrogen-like model with a calculated band mass of 0.58 free-electron masses binds it by roughly 0.016 eV. No negative state was found to be stable in the gap.", "Counting from the valence-band top, the study from r²SCAN's energies, in HSE06's gap of 2.5 eV, has (+1/0) shallow, about 0.016 eV from the conduction-band bottom by a hydrogen-like model.", "At a charge of +1, it has 4 S at 2.35 Å, where Li had 4 S at 2.32 Å.", "In DD-RSH-CAM some of the charge is in a band at a charge of 0, so that state is left out.", "At a charge of −1 the extra electrons spread widely from each of the search's usual starting structures that settled in PBEsol, whose conduction band lies too low. So four distorted starting structures were relaxed again at a k-point where that band lies 0.42 eV higher. None gave a settled structure with those electrons localised in the gap. A DX centre isn't ruled out.", "These further numbers aren't settled. A state at a charge of 0 isn't counted, since some of the charge is in a band. If it is counted, then by DD-RSH-CAM's own states, at +1 and 0, (+1/0) lies 0.22 eV below the conduction-band bottom. The energy of so spread an electron depends on the cell. At its one k-point, the perfect crystal's lowest empty level lies 0.14 eV above the conduction-band bottom, and the electron gains up to 0.31 eV by exchange with itself.", "Another form of this crystal is 2 meV per atom lower, so this one may be unstable to a distortion that this supercell can't hold."]}, "run_times": {"this_property": ["Our DFT code, r²SCAN DFPT permittivity and Born charges with their ground state (12 atoms, 81 k-points, 375-point k-mesh for the density and further k-points of its own for the field's response): 89 s on 16 vCPUs (Intel Xeon).", "Our DFT code, RPA@r²SCAN dielectric matrix at one q-point with its ground state (12 atoms, 3 k-points, 1,142 empty bands, 150 eV screening cutoff): 27 s on 16 vCPUs (Intel Xeon).", "Our DFT code, DD-RSH-CAM single point (12 atoms, 48 k-points): 93 s on 16 vCPUs (Intel Xeon).", "Our DFT code, DD-RSH-CAM's screened stand-in single point with band energies (12 atoms, 48 k-points, bands at 3 k-points): 71 s on 16 vCPUs (AMD EPYC).", "Our DFT code, r²SCAN single point (12 atoms, 48 k-points): 9 s on 4 vCPUs (AMD EPYC).", "Our DFT code, HSE06 single point with band energies (12 atoms, 48 k-points, bands at 3 k-points): 77 s on 16 vCPUs (AMD EPYC).", "Our DFT code, r²SCAN single point with band energies (12 atoms, 80 k-points, bands at 4 k-points): 11 s on 4 vCPUs (AMD EPYC).", "Our DFT code, r²SCAN DFPT Γ-point phonons, permittivity and Born charges with their ground state (12 atoms, 81 k-points, 375-point k-mesh for the density and further k-points of its own for the field's response): 87 s on 16 vCPUs (AMD EPYC).", "pydefect, finite-size charge corrections, 10 runs: 2 to 3 s each on 4 vCPUs (Intel Xeon), summing to 22 s.", "Its runs, timed or not, include those on the perfect crystal, and the semilocal search for the defect's structures."]}}